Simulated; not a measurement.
{"formula": "LiTlSnS2", "space_group": "C2/m", "property": "Mössbauer parameters", "of": {"nucleus": "119Sn"}, "method": {"name": "r²SCAN+rVV10", "program": "our DFT code", "known_error": "In our tests its isomer shifts missed 27 measured ones by 0.12 mm/s on average, and its splittings were typically a quarter off, and too large for tin(II)."}, "notes": ["The parameters are for atoms at rest. Velocities are for the γ ray of 23.87 keV. The splitting has the sign of eQVzz, for the excited level's tabulated quadrupole moment Q of −132 mb (Stone, IAEA, INDC(NDS)-0833, 2021).", "The isomer shift is against CaSnO₃ or SnO₂, from the density at the nucleus by a straight line that is fitted to the measured shifts of 27 sites. How well it ranks similar crystals hasn't been tested.", "Spin–orbit coupling is left out, which can move the gradients at and beside Tl and Sn. In our tests it moved some heavy elements' by next to nothing, and Bi's in Bi₂Se₃ by over half.", "The remaining notes are on the crystal's structure and ground state.", "Without spin–orbit coupling, a narrow gap in r²SCAN+rVV10 of a compound of Sb, Te, Hg or Tl can be too wide as well as too narrow.", "With spin–orbit coupling a gap in r²SCAN+rVV10 is usually too narrow, so it needn't be nearer the real one than the gap without."], "values": {"sites": {"Sn": {"isomer_shift_mm_per_s": 2.74, "quadrupole_splitting_mm_per_s": 1.27, "Vzz_1e21_V_per_m2": -15.3, "asymmetry": 0.16, "Vzz_axis": "at 48° to its shortest bond (to S)"}}}, "structure": {"cell": {"a": 14.47, "b": 3.909, "c": 8.91, "beta": 103.89}, "sites": [["Li", "4i", 0.2023, 0, 0.4094], ["Tl", "4i", 0.1375, 0, 0.7508], ["Sn", "4i", 0.4403, 0, 0.8145], ["S", "4i", 0.1649, 0, 0.1305], ["S", "4i", 0.3707, 0, 0.5232]], "relaxed_in": "r²SCAN+rVV10", "starting_structure": "a calculated one from the Alexandria database"}, "ground_state": {"method": "r²SCAN+rVV10", "program": "our DFT code", "energy_above_hull_meV_per_atom": 59, "magnetic_order": "none"}, "repeats": [{"of": "a Mössbauer calculation", "report": ["Mössbauer parameters of ¹¹⁹Sn, by VASP in r²SCAN+rVV10, for the crystal at rest and without moments. Every atom is held where it was in our DFT code's calculation of the quadrupole splitting.", "Sn: quadrupole splitting +1.25 mm/s, from Vzz = −15.0 at 48° to its shortest bond (to S) and η = 0.14.", "Vzz is in 10²¹ V/m², and the splitting is for Q = −132 mb.", "Spin–orbit coupling is left out, which can move the gradients at and beside Tl and Sn.", "By ABINIT in r²SCAN, with every atom held where it was in our DFT code's calculation, the isomer shift of ¹¹⁹Sn is +2.76 mm/s at Sn. ABINIT freezes the core electrons, so it has a straight-line calibration of its own, which misses 27 measured sites by 0.12 mm/s on average.", "ABINIT's shift is for our DFT code's structure, and comes from a line of its own, fitted to nearly the same measured crystals. It leaves out the dispersion correction. The number of sites follows from the structure, which the repeat holds, so it isn't checked."]}], "notes_on_the_results": {"notes": ["By Löwdin's projections, Sn's valence shell holds 1.59 s and 1.96 p electrons, of which the p orbital along the axis of Vzz holds 0.79 electrons, and the two across it 0.58 each on average. These counts move charge from anions to cations, so they compare only between sites with like neighbours, and to about 0.03 electron. In our tests such counts followed large changes of a gradient, but not always those of about 10%. In a few test crystals an s electron was worth about +3.6 mm/s of shift, and a p electron −0.4."]}, "run_times": {"this_property": ["Our DFT code, r²SCAN+rVV10 single point with electric field gradients (10 atoms, 200 k-points): 10 s on 16 vCPUs (Intel Xeon).", "Our DFT code, r²SCAN+rVV10 single point (10 atoms, 200 k-points): 5 s on 16 vCPUs (AMD EPYC).", "Together these used 4.0 vCPU-minutes."]}}